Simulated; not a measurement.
{"formula": "Sr2GdO4", "space_group": "Pbam", "property": "vacancy", "of": {"defect": "Sr vacancy", "charge": 0}, "method": {"name": "r²SCAN supercell, relaxed in a fixed cell", "program": "dft", "known_error": "In 25 pure metals the vacancy's energy was 0.3 eV from the measured one on average and up to 1.1 eV off; no alloy or metallic compound was checked, and of magnetic compounds only two oxides, whose O vacancies were 0.3 and 0.9 eV too high."}, "notes": ["It is in a ferromagnetic supercell of 56 atoms that repeats every 9.5 Å.", "In the compound the chemical potential of Sr is at most its element's, and wherever it is lower, the vacancy costs less by as much.", "The remaining notes are on the crystal's structure and ground state.", "Without a U, r²SCAN can turn an insulating oxide or halide with moments into a metal.", "r²SCAN can give a metal moments that are too large, or that the real one lacks, and can choose the wrong order."], "values": {"formation_energy_with_its_atom_put_in_its_element_eV": 8.16, "the_same_with_no_atom_moved_eV": 9.44, "element_as": "fcc Sr (space group Fm-3m, ferromagnetic in r²SCAN, unlike the real metal; the moments lower that metal by about 8 meV per Sr atom)", "change_of_net_moment_muB": 0.0}, "structure": {"cell": {"a": 6.186, "b": 10.09, "c": 3.607}, "sites": [["Sr", "4g", 0.0685, 0.3221, 0], ["Gd", "2b", 0, 0, 0.5], ["O", "4g", 0.2278, 0.0477, 0], ["O", "4h", 0.1432, 0.8018, 0.5]], "relaxed_in": "r²SCAN", "starting_structure": "a guess, made by putting other elements into another crystal's structure, and relaxing or resizing it with learned potentials"}, "ground_state": {"method": "r²SCAN", "program": "dft", "energy_above_hull_meV_per_atom": 80, "magnetic_order": "ferromagnetic"}, "notes_on_the_results": {"notes": ["Relaxing moves the nearest atoms: 7 O by between 0.49 Å inwards and 0.33 Å outwards. That counts only the distance from the site, and the whole move is up to 1.75 Å. The distances that shorten by 0.4 Å or more, to under 3.6 Å, are 1 O–O from 3.23 to 1.36 Å, 1 O–Sr from 4.38 to 2.75 Å, 1 O–Sr from 4.65 to 3.35 Å, 1 O–O from 3.61 to 2.70 Å and 1 O–O from 4.55 to 3.48 Å.", "A learned potential (PET-OMat) gave DFT its first guess. It also pushed the atoms around this vacancy to look for other minima, and the lowest that it reached in that way led DFT to the form that counts. Such a search can miss a still lower one. Also relaxed: the same site from its first guess, 0.27 eV higher (its largest move is O's 0.33 Å). That comparison is only on the relaxation's coarser k-points."]}, "run_times": {"this_property": ["The learned potential PET-OMat, relaxations of a supercell with a vacancy (55 atoms, 1 defect position): 48 s on 16 vCPUs (AMD EPYC).", "r²SCAN relaxation in a fixed cell, 4 runs (3×3×3 k-mesh, spin-polarised): from 88 s (55 atoms, 5 steps) to 3.1 min (56 atoms, 5 steps) on 16 vCPUs (AMD EPYC), summing to 8.8 min.", "r²SCAN single point, 3 runs (spin-polarised): from 26 s (14 atoms, 600 k-points) to 7.5 min (55 atoms, 150 k-points) on 16 vCPUs (AMD EPYC), summing to 10 min.", "r²SCAN single point (14 atoms, 108 k-points, spin-polarised): 27 s on 4 vCPUs (AMD EPYC).", "Together these used 5.3 vCPU-hours.", "Its runs, timed or not, include those on the perfect crystal, but not any shared ones behind its element's energy."]}}